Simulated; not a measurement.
{"formula": "Tl2TaCl4F2", "space_group": "C2/m", "property": "refractive index and optical absorption", "method": {"name": "r²SCAN+rVV10 by independent particles, moved to HSE06's gap, without excitons, local fields, phonons or spin–orbit coupling", "program": "dft", "known_error": "We have no test on magnets, and in our tests on 54 other crystals with direct gaps over 1.2 eV, it missed the refractive index measured below the gap by 3% on average."}, "notes": ["In a magnet one shift for all transitions is crude, and those within an ion's own shell, which colour many such crystals, are missing. With Tl, spin–orbit coupling could lower the edge by anything from almost nothing to about 1.2 eV, and no value from this spectrum is corrected for that. If p, d or f levels of Tl form a band edge, spin–orbit coupling mixes them, which can brighten a weak or forbidden transition, though not one that parity forbids, and can shrink the spread between polarisations.", "Spin–orbit coupling, which is left out, may change the gap and this spectrum.", "The onsets share the error of HSE06's gap. In our one test on a magnet of a 4d or 5d metal HSE06's gap was about 2 eV wider than the measured one, and in 44 magnetic insulators of 3d metals it missed by 0.7 eV on average.", "The remaining notes are on the crystal's structure and ground state.", "Without a U, the gap in r²SCAN+rVV10 of a compound with moments on an open d shell can be several times too narrow.", "With spin–orbit coupling a gap in r²SCAN+rVV10 is usually too narrow, so it needn't be nearer the real one than the gap without.", "The magnetic orders were compared without spin–orbit coupling, which is strong on Ta, and can change which is lowest.", "r²SCAN+rVV10 can choose the wrong magnetic order, or give one to a crystal that really has none."], "structure": {"cell": {"a": 8.517, "b": 10.04, "c": 6.577, "beta": 129.91}, "sites": [["Tl", "4g", 0, 0.2721, 0], ["Ta", "2c", 0, 0, 0.5], ["Cl", "4h", 0, 0.2437, 0.5], ["Cl", "4i", 0.2048, 0, 0.9813], ["F", "4i", 0.2477, 0, 0.5536]], "relaxed_in": "r²SCAN+rVV10", "starting_structure": "a calculated one, made by putting other elements into a structure from the Materials Project or the Crystallography Open Database and relaxing it with the learned potential PET-OMat"}, "values": {"refractive_index_at_long_wavelengths": 1.98, "electronic_permittivity": 3.93, "refractive_index_at_589_nm": 2.09, "refractive_index_at_589_nm_by_polarisation": {"at 14° from a": 2.01, "along b": 2.13, "at 26° from c": 2.15}, "birefringence_at_long_wavelengths": 0.063, "birefringence_at_589_nm": 0.137, "abbe_number": null, "onset_of_direct_absorption_at_1_per_μm_eV": 2.29, "onset_above_band_gap_eV": 0.13, "onset_of_direct_absorption_at_10_per_μm_eV": 2.42, "direct_absorption_at_589_nm_per_μm": 0, "efficiency_of_an_ideal_solar_cell_0.5_μm_thick_by_direct_absorption_percent": 11.2}, "ground_state": {"method": "r²SCAN+rVV10", "program": "dft", "energy_above_hull_meV_per_atom": 21, "magnetic_order": "antiferromagnetic"}, "notes_on_the_results": {"notes": ["Every transition is moved up by 0.70 eV, which makes the least direct gap 2.16 eV, as in HSE06. That is also its band gap.", "The transition across r²SCAN+rVV10's least direct gap is forbidden or nearly so: its Kane energy 2|p|²/m is under 0.01 eV. The first transition at that point whose mean Kane energy is 1 eV or more lies 2.51 eV higher.", "Some polarisation reaches 1 per μm at 2.27 eV, and at 2.38 eV all of them do, a spread of 0.11 eV. The first polarisation lies along b and the last at 11° from a, 90° apart. In between, the strongest absorption falls back to 0.98 per μm, at 2.36 eV.", "Up to 9 eV, the mean ε₂, smoothed by 0.1 eV, has peaks of 1.0 at 2.4 eV, 0.30 at 3.6 eV, 6.3 at 7.1 eV and 6.1 at 8.5 eV.", "The mean index doesn't rise from 656 nm to 486, where it is 2.06 and 1.81, so it has no Abbe number.", "Sunlight (AM1.5G) offers 11.4 mA/cm² above the band gap of 2.16 eV, of which a film 500 nm thick on a mirror, with no reflection at its front, absorbs 6.6. With only the radiative loss of a perfect absorber with that gap, a film's efficiency would be 11.2%.", "The remaining notes are on the crystal's structure and ground state.", "The crystal's strongest bonds, judged by their lengths, formed chains before its relaxation, and now form a three-dimensional network."]}, "run_times": {"this_property": ["HSE06 single point with band energies (18 atoms, 18 k-points, bands at 4 k-points, spin-polarised): 54 s on 16 vCPUs (Intel Xeon).", "r²SCAN+rVV10 single point with independent-particle optics (18 atoms, 96 k-points, 48-point k-mesh for the optics, 171 bands, k·p interpolation between the k-points, spin-polarised): 66 s on 16 vCPUs (Intel Xeon).", "r²SCAN+rVV10 single point with independent-particle optics (18 atoms, 96 k-points, 1 k-point for the optics, 37 empty bands, spin-polarised): 41 s on 16 vCPUs (Intel Xeon).", "Together these used 43 vCPU-minutes."]}}